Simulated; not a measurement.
{"formula": "Cd0.257Zn0.743Te", "space_group": "F-43m", "property": "random alloy", "of": {"alloy": "Cd1-xZnxTe", "x": 0.743}, "method": {"name": "r²SCAN+rVV10 on a special quasirandom cell of 70 atoms, at 0 K and without the entropy of mixing; the gap is HSE06's without spin–orbit coupling, self-consistent on one k-point, plus what a dense mesh adds in the end members, and with degenerate band edges averaged", "program": "The DFT code, and icet 4.0 for the arrangement", "known_error": "In our tests on 14 alloys of tetrahedral semiconductors, the gap (with spin–orbit coupling, where that was calculated) was on average 0.2 eV narrower than the measured one (mostly at low temperature); outside the nitrides the bowing was on average 0.1 eV off, and usually too small; and six alloys' interaction parameters lay on average 0.03 eV from those fitted to phase diagrams, usually above."}, "notes": ["The gap with spin–orbit coupling is HSE06's, less the 0.27 eV that the coupling takes from the end members' gaps in r²SCAN+rVV10, in proportion.", "The distances are means over each shared site's 4 nearest atoms.", "The formation energy is relative to hcp Cd, hcp Zn and trigonal Te.", "Our list of phases has no other structure of this formula, so none was compared."], "values": {"band_gap_eV": 2.07, "band_gap_with_spin_orbit_eV": 1.8, "gap_type": "direct", "valence_top_at": "Γ", "conduction_bottom_at": "Γ", "bowing_at_this_x_eV": 0.3, "end_members_gaps_in_this_structure_eV": {"CdTe": 1.57, "ZnTe": 2.32}, "mixing_energy_meV_per_atom": 8.1, "interaction_parameter_eV_per_shared_site": 0.085, "formation_energy_eV_per_atom": -0.521, "density_g_per_cm3": 5.74, "volume_Å3_per_atom": 29.66, "volume_above_vegards_law_percent": -0.2, "mean_nearest_neighbour_distances_Å": {"Cd–Te": 2.8, "Zn–Te": 2.64}}, "structure": {"cell": {"a": 6.191}, "sites": [[{"Cd": 0.257, "Zn": 0.743}, "4a", 0, 0, 0], ["Te", "4c", 0.25, 0.25, 0.25]], "relaxed_in": "r²SCAN+rVV10", "starting_structure": "one between the relaxed CdTe and ZnTe, both begun in the structure of CdTe, which is a measured one from the Crystallography Open Database"}, "ground_state": {"method": "r²SCAN+rVV10", "program": "dft", "energy_above_hull_meV_per_atom": 8}, "notes_on_the_results": {"notes": ["The structure is the supercell's average, in CdTe's symmetry, and the atoms lie up to 0.26 Å from its sites. A learned potential took the relaxation's first steps, and DFT finished it."]}, "run_times": {"this_property": ["r²SCAN+rVV10 single point, 7 runs (2 atoms): from 3 s (8×8×8 k-mesh) to 13 s (5×5×5 k-mesh) on 4 vCPUs, summing to 52 s.", "r²SCAN+rVV10 relaxation, 2 runs (2 atoms): 12 s (5×5×5 k-mesh, 5 steps) and 14 s (6×6×6 k-mesh, 4 steps) on 4 vCPUs (Intel Xeon).", "r²SCAN+rVV10 relaxation (70 atoms, 2×2×2 k-mesh, 4 steps): 8.1 min on 16 vCPUs (AMD EPYC).", "r²SCAN+rVV10 single point with band energies, 6 runs (2 atoms): from 2 s (5×5×5 k-mesh, bands at 2 k-points) to 11 s (35 k-points, bands at 5 k-points) on 4 vCPUs, summing to 34 s.", "r²SCAN+rVV10 single point with band energies (70 atoms, 1 k-point, bands at 5 k-points): 2.6 min on 16 vCPUs (AMD EPYC).", "r²SCAN+rVV10+SOC single point with band energies, 4 runs (2 atoms): from 8 s (35 k-points, bands at 5 k-points) to 15 s (5×5×5 k-mesh, bands at 6 k-points) on 4 vCPUs, summing to 49 s.", "The learned potential PET-MAD, first guess at the structure, which DFT may not use (2 atoms): 9 s on 4 vCPUs (Intel Xeon).", "The learned potential PET-MAD, relaxations of the shaken end members, with the choice of their supercell (70 atoms): 24 s on 4 vCPUs (Intel Xeon).", "HSE06 single point with band energies, 4 runs (2 atoms, bands at 5 k-points): from 10 s (6×6×6 k-mesh) to 15 s (35 k-points) on 16 vCPUs, summing to 48 s.", "icet and the learned potential PET-MAD, search for a special quasirandom structure, and its relaxation to start DFT from (70 atoms): 18 s on 4 vCPUs (AMD EPYC).", "HSE06 single point with unfolded bands (70 atoms, 1 k-point, bands at 2 k-points): 17 min on 32 vCPUs (Intel Xeon).", "Together these used 13 vCPU-hours.", "Of these, the runs added for a random alloy's supercell used 13 vCPU-hours.", "Its runs, timed or not, include those on its pure end members."]}}